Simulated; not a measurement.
{"material": "CuPd(110) on IrO₂(110) (rutile structure)", "family": "metal films on metallic oxides", "design": {"metal": "CuPd(110)", "substrate": "IrO2(110)"}, "interface": "CuPd(110) on IrO₂(110) (rutile structure)", "metal_structure": "caesium chloride", "model": "A clean film on a clean face, at 0 K. It is strained to a common cell with at least six of its atoms to a layer, and never to a smaller one or a multiple of that, even where the two lattices match, so it usually meets the face at many different sites. The work of adhesion is the work to part them, or twice the metal's surface energy if that is less. The contact angle follows from it by the Young–Dupré equation.", "method": "r²SCAN+rVV10 with PAW at 450 eV, in the DFT code. The learned potential PET-MAD searched for the face's reconstruction and the film's placing, and DFT relaxed the lowest that it found, with the ceramic's lower half held and the film's outer layers rigid. There is no dipole correction. Each material's crystal and surface energy, and an insulator's band edges, were calculated once beforehand, and aren't among this design's timed runs.", "check_against_measurements": {"summary": "No measurement of wetting was found for these crystals, so the values are unchecked. On insulating oxides and halides, the same method's changes were 0.73 J/m² off, against 0.84 for predicting none.", "properties": {}}, "known_limit": "There is no Hubbard U, and no spin unless the metal is a magnet, so the oxide's metal ions at the cut face may be poorly described.", "warnings": ["The film is perfectly ordered, and none of its elements is let gather at a face. Its contact angle is only formal."], "work_of_adhesion_J_per_m2": 2.18, "work_to_part_J_per_m2": 2.18, "work_to_part_before_sides_relax_J_per_m2": 2.58, "work_to_part_by_PET_MAD_J_per_m2": 1.61, "given_back_as_sides_relax_J_per_m2": {"film": 0.15, "ceramic": 0.25}, "contact_angle_degrees": 83, "metal_surface_energy_J_per_m2": 1.95, "ceramic_surface_energy_mean_of_both_faces_J_per_m2": 2.08, "first_layer_above_highest_ceramic_atom_angstrom": 1.54, "first_layer_to_nearest_ceramic_atom": {"Cu–O": {"least_angstrom": 1.86, "mean_angstrom": 2.26, "film_atoms": 5, "film_atoms_near_the_least": 3, "near_means_within_angstrom": 0.35}, "Cu–Ir": {"least_angstrom": 2.67, "mean_angstrom": 3.01, "film_atoms": 5, "film_atoms_near_the_least": 2, "near_means_within_angstrom": 0.35}, "Pd–O": {"least_angstrom": 2.11, "mean_angstrom": 2.53, "film_atoms": 5, "film_atoms_near_the_least": 3, "near_means_within_angstrom": 0.35}, "Pd–Ir": {"least_angstrom": 2.62, "mean_angstrom": 2.97, "film_atoms": 5, "film_atoms_near_the_least": 2, "near_means_within_angstrom": 0.35}}, "in_the_top_angstrom_of_a_cell_of_the_bare_face": "1 O", "area_angstrom2": 60.0, "film_principal_strains": [0.0115, -0.0471], "angle_as_laid_between_film_shortest_in_plane_bond_and_face_shortest_repeat_degrees": 29.8, "k_mesh": [4, 3, 1], "crystals": ["IrO₂ is indexed in P42/mnm, with a = 4.473 Å, c = 3.159 Å, as DFT relaxed it. It started from the Crystallography Open Database's entry 2101854, which PET-MAD relaxed first.", "CuPd is indexed in Pm-3m, with a = 2.966 Å, as DFT relaxed it. It started from the Crystallography Open Database's entry 9008813, which PET-MAD relaxed first."], "structure_relaxed_by_PET_MAD": {"cell_angstrom": [[-6.326, 3.159, 0.0], [-6.326, -6.318, 0.0], [0.0, 0.0, 27.785]], "elements": ["O", "O", "O", "O", "O", "O", "O", "O", "O", "Ir", "Ir", "Ir", "Ir", "Ir", "Ir", "O", "O", "O", "O", "O", "O", "O", "O", "O", "O", "O", "O", "Ir", "Ir", "Ir", "Ir", "Ir", "Ir", "O", "O", "O", "O", "O", "O", "O", "O", "O", "O", "O", "O", "Ir", "Ir", "Ir", "Ir", "Ir", "Ir", "O", "O", "O", "Pd", "Pd", "Pd", "Pd", "Pd", "Cu", "Cu", "Cu", "Cu", "Cu", "Pd", "Pd", "Pd", "Pd", "Pd", "Cu", "Cu", "Cu", "Cu", "Cu", "Pd", "Pd", "Pd", "Pd", "Pd", "Cu", "Cu", "Cu", "Cu", "Cu", "Pd", "Pd", "Pd", "Pd", "Pd", "Cu", "Cu", "Cu", "Cu", "Cu"], "positions_angstrom": [[-9.486, -3.158, 5.5], [-3.16, 0.001, 5.5], [-9.486, 0.001, 5.5], [-5.11, -4.738, 6.649], [-5.11, 1.58, 6.649], [-5.11, -1.579, 6.649], [-7.527, -1.579, 6.635], [-7.527, -4.738, 6.635], [-7.527, 1.58, 6.635], [-6.318, -3.158, 6.73], [-12.644, -3.158, 6.73], [-6.318, 0.001, 6.73], [-9.482, -1.579, 6.664], [-9.482, -4.738, 6.664], [-3.156, -1.579, 6.664], [-9.482, -3.159, 7.898], [-3.156, 0.0, 7.898], [-9.482, 0.0, 7.898], [-6.364, -3.159, 8.64], [-0.038, -0.0, 8.64], [-6.364, -0.0, 8.64], [-8.279, -1.58, 9.856], [-8.279, -4.739, 9.856], [-1.953, -1.58, 9.856], [-10.699, -1.58, 9.856], [-4.373, 1.58, 9.856], [-4.373, -1.58, 9.856], [-9.489, -3.159, 9.856], [-3.163, 0.0, 9.856], [-3.163, -3.159, 9.856], [-6.326, -1.58, 9.856], [-6.326, -4.739, 9.856], [-6.326, 1.58, 9.856], [-6.333, -3.162, 11.1], [-12.637, -3.166, 11.113], [-6.312, 0.009, 11.092], [-9.492, -3.179, 11.802], [-3.16, 0.011, 11.805], [-3.179, -3.158, 11.776], [-5.116, -4.751, 13.093], [-5.115, 1.57, 13.216], [-5.118, -1.579, 13.065], [-7.543, -1.578, 13.058], [-7.532, -4.743, 13.105], [-7.546, 1.556, 13.147], [-6.319, -3.162, 13.122], [-0.01, -0.011, 13.156], [-6.328, -0.012, 13.129], [-9.494, -1.578, 12.977], [-3.156, 1.575, 13.051], [-3.171, -1.585, 12.99], [-9.37, -3.092, 14.247], [-3.171, -0.066, 14.268], [-3.256, -3.161, 14.21], [-10.232, -2.422, 16.064], [-13.987, -4.209, 15.844], [-11.534, 0.153, 15.711], [-15.23, -1.728, 16.096], [-19.12, -3.601, 15.694], [-15.287, -6.466, 15.972], [-12.707, -2.097, 15.655], [-16.624, -3.88, 15.936], [-13.988, 0.42, 15.542], [-11.518, -4.579, 15.825], [-8.17, -1.372, 17.996], [-11.999, -3.226, 18.02], [-15.789, -5.123, 18.054], [-13.236, -0.704, 17.894], [-17.079, -2.598, 18.072], [-10.72, -0.982, 18.029], [-14.49, -2.951, 18.092], [-18.295, -4.814, 17.92], [-15.756, -0.396, 18.141], [-13.254, -5.461, 17.954], [-10.25, -2.373, 20.187], [-14.046, -4.268, 20.187], [-11.516, 0.154, 20.187], [-15.311, -1.741, 20.187], [-19.107, -3.637, 20.187], [-15.311, -6.48, 20.187], [-12.781, -2.057, 20.187], [-16.576, -3.952, 20.187], [-14.046, 0.47, 20.187], [-11.516, -4.584, 20.187], [-8.353, -1.425, 22.284], [-12.148, -3.321, 22.284], [-15.944, -5.216, 22.284], [-13.413, -0.793, 22.284], [-17.209, -2.689, 22.284], [-10.883, -1.109, 22.284], [-14.679, -3.005, 22.284], [-18.474, -4.9, 22.284], [-15.944, -0.478, 22.284], [-13.413, -5.532, 22.284]]}, "structure_relaxed_by_DFT": {"cell_angstrom": [[-6.326, 3.159, 0.0], [-6.326, -6.318, 0.0], [0.0, 0.0, 27.785]], "elements": ["O", "O", "O", "O", "O", "O", "O", "O", "O", "Ir", "Ir", "Ir", "Ir", "Ir", "Ir", "O", "O", "O", "O", "O", "O", "O", "O", "O", "O", "O", "O", "Ir", "Ir", "Ir", "Ir", "Ir", "Ir", "O", "O", "O", "O", "O", "O", "O", "O", "O", "O", "O", "O", "Ir", "Ir", "Ir", "Ir", "Ir", "Ir", "O", "O", "O", "Pd", "Pd", "Pd", "Pd", "Pd", "Cu", "Cu", "Cu", "Cu", "Cu", "Pd", "Pd", "Pd", "Pd", "Pd", "Cu", "Cu", "Cu", "Cu", "Cu", "Pd", "Pd", "Pd", "Pd", "Pd", "Cu", "Cu", "Cu", "Cu", "Cu", "Pd", "Pd", "Pd", "Pd", "Pd", "Cu", "Cu", "Cu", "Cu", "Cu"], "positions_angstrom": [[-9.486, -3.158, 5.5], [-3.16, 0.001, 5.5], [-9.486, 0.001, 5.5], [-5.11, -4.738, 6.649], [-5.11, 1.58, 6.649], [-5.11, -1.579, 6.649], [-7.527, -1.579, 6.635], [-7.527, -4.738, 6.635], [-7.527, 1.58, 6.635], [-6.318, -3.158, 6.73], [-12.644, -3.158, 6.73], [-6.318, 0.001, 6.73], [-9.482, -1.579, 6.664], [-9.482, -4.738, 6.664], [-3.156, -1.579, 6.664], [-9.482, -3.159, 7.898], [-3.156, 0.0, 7.898], [-9.482, 0.0, 7.898], [-6.364, -3.159, 8.64], [-0.038, -0.0, 8.64], [-6.364, -0.0, 8.64], [-8.279, -1.58, 9.856], [-8.279, -4.739, 9.856], [-1.953, -1.58, 9.856], [-10.699, -1.58, 9.856], [-4.373, 1.58, 9.856], [-4.373, -1.58, 9.856], [-9.489, -3.159, 9.856], [-3.163, 0.0, 9.856], [-3.163, -3.159, 9.856], [-6.326, -1.58, 9.856], [-6.326, -4.739, 9.856], [-6.326, 1.58, 9.856], [-6.323, -3.162, 11.079], [-12.625, -3.163, 11.1], [-6.318, 0.01, 11.081], [-9.477, -3.173, 11.797], [-3.163, 0.014, 11.802], [-3.174, -3.152, 11.776], [-5.098, -4.744, 13.049], [-5.097, 1.58, 13.213], [-5.104, -1.574, 13.019], [-7.537, -1.571, 13.018], [-7.527, -4.736, 13.056], [-7.539, 1.57, 13.145], [-6.311, -3.155, 13.099], [0.004, -0.002, 13.142], [-6.317, -0.006, 13.11], [-9.484, -1.573, 12.957], [-3.144, 1.583, 13.014], [-3.162, -1.58, 12.973], [-9.34, -3.1, 14.214], [-3.158, -0.043, 14.231], [-3.243, -3.158, 14.182], [-10.236, -2.415, 16.002], [-13.958, -4.222, 15.783], [-11.514, 0.152, 15.647], [-15.218, -1.748, 16.026], [-19.095, -3.617, 15.684], [-15.24, -6.482, 15.916], [-12.701, -2.085, 15.586], [-16.598, -3.894, 15.866], [-13.994, 0.415, 15.492], [-11.485, -4.587, 15.726], [-8.224, -1.418, 17.923], [-12.059, -3.275, 17.922], [-15.85, -5.164, 17.971], [-13.286, -0.744, 17.81], [-17.147, -2.639, 17.976], [-10.786, -1.026, 17.961], [-14.557, -2.996, 18.015], [-18.354, -4.864, 17.869], [-15.824, -0.448, 18.062], [-13.325, -5.499, 17.905], [-10.23, -2.373, 20.097], [-14.025, -4.269, 20.097], [-11.495, 0.154, 20.097], [-15.29, -1.742, 20.097], [-19.086, -3.637, 20.097], [-15.29, -6.48, 20.097], [-12.76, -2.058, 20.097], [-16.556, -3.953, 20.097], [-14.025, 0.47, 20.097], [-11.495, -4.585, 20.097], [-8.332, -1.426, 22.194], [-12.127, -3.321, 22.194], [-15.923, -5.217, 22.194], [-13.392, -0.794, 22.194], [-17.188, -2.689, 22.194], [-10.862, -1.11, 22.194], [-14.658, -3.005, 22.194], [-18.453, -4.901, 22.194], [-15.923, -0.478, 22.194], [-13.392, -5.533, 22.194]]}, "run_times": ["search of a film's placings with PET-MAD (94 atoms): 86 s on 16 vCPUs (AMD EPYC).", "r²SCAN+rVV10 relaxation of a slab, 5 runs (40 to 94 atoms): 28 to 204 s each on 16 vCPUs (AMD EPYC, Intel Xeon)."]}